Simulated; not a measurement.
{"formula": "Rb3RuF6", "space_group": "P-1", "property": "relaxed structure and formation energy", "method": {"name": "r²SCAN", "program": "our DFT code", "known_error": "On oxides and halides in our tests, it missed measured formation enthalpies by 0.07 eV per atom and volumes by 1% on average. Its competing phases and elements may have used any of our builds. Put on one zero, their energies agreed within 0.13 meV per atom in nine of ten, but about one magnetic run in fifty ended in another state."}, "notes": ["A learned potential took the relaxation's first steps, and DFT finished it. No distortion of lower symmetry was looked for, except any that an order of spins or orbitals brings, so the crystal may be unstable against one.", "The hull is built from a list of measured and predicted phases of these elements, in the same method. Most of those were relaxed by a learned potential and then loosely by DFT, which in a few left the potential's cell as it was.", "In our tests the cohesive energies of 22 transition metals missed by 0.4 eV per atom on average, and a compound carries its elements' errors in proportion.", "A label such as Rb1 counts that element's sites, in the structure's order.", "The formation energy is relative to bcc Rb, hcp Ru and F₂ molecules.", "The calculation leaves out spin–orbit coupling, which is strong on Ru, and can change or remove the moments, and with them the order and any gap.", "r²SCAN can choose the wrong magnetic order, or give one to a crystal that really has none."], "caution": "Some of these results are doubtful; see the notes after them.", "values": {"formation_energy_eV_per_atom": -2.605, "energy_above_hull_meV_per_atom": 14, "cohesive_energy_eV_per_atom": 3.99, "band_gap_eV": 0.87, "gap_is_direct": true, "least_direct_gap_eV": 0.87, "density_g_per_cm3": 4.16, "volume_Å3_per_atom": 18.82, "magnetic_order": "ferromagnetic", "kind_of_order_is_decided_in_this_method": false, "net_moment_μB_per_formula_unit": 1.0, "dimensions_of_bonding": 3, "is_polar": false, "nearest_neighbours_Å": {"Ru–F": 1.98, "Rb–F": 2.67}, "neighbours": {"Rb1": "6 F (4 at 2.67 and 2 at 2.71 Å) [RbF₆ octahedron, angles 82 to 98°]", "Rb2": "8 F at 2.83 to 3.41 Å [2 more F at 3.66 to 3.74 Å]", "Ru": "6 F (2 at 1.98, 2 at 1.99 and 2 at 2.05 Å) [RuF₆ octahedron]", "F1": "1 Ru at 1.98 Å and 3 Rb (1 at 2.67 and 2 at 2.83 Å)", "F2": "1 Ru at 2.05 Å and 4 Rb at 2.67 to 3.12 Å", "F3": "1 Ru at 1.99 Å and 4 Rb (3 at 2.71 to 3.01 and 1 at 3.41 Å)"}, "shortest_distances_of_other_pairs_Å": {"Rb–Ru": 3.77, "Rb–Rb": 3.87}, "lowest_mixture_of_other_formulas": [{"formula": "Rb2RuF6", "space_group": "P-3m1", "share_of_atoms": 0.675, "formation_energy_eV_per_atom": -2.604, "structure_is_from": "OQMD"}, {"formula": "RbF", "space_group": "Fm-3m", "share_of_atoms": 0.3, "formation_energy_eV_per_atom": -2.87, "structure_is_from": "the Materials Project"}, {"formula": "Ru", "share_of_atoms": 0.025}], "energy_above_that_mixture_meV_per_atom": 14}, "structure": {"cell": {"a": 6.163, "b": 6.289, "c": 6.592, "alpha": 61.04, "beta": 62.5, "gamma": 62.08}, "sites": [["Rb", "1a", 0, 0, 0], ["Rb", "2i", 0.2574, 0.234, 0.2695], ["Ru", "1h", 0.5, 0.5, 0.5], ["F", "2i", 0.2082, 0.3645, 0.6466], ["F", "2i", 0.2745, 0.7676, 0.6695], ["F", "2i", 0.3825, 0.7402, 0.2081]], "relaxed_in": "r²SCAN", "before_relaxation": {"source": "a calculated one from the Alexandria database", "space_group": "P-1", "cell": {"a": 6.338, "b": 6.41, "c": 6.64, "alpha": 61.8, "beta": 62.05, "gamma": 61.4}, "sites": [["Rb", "1a", 0, 0, 0], ["Rb", "2i", 0.252, 0.2425, 0.2703], ["Ru", "1h", 0.5, 0.5, 0.5], ["F", "2i", 0.2169, 0.3528, 0.6591], ["F", "2i", 0.2645, 0.7772, 0.6536], ["F", "2i", 0.3833, 0.7171, 0.2041]]}}, "notes_on_the_results": {"notes": ["Another state ties with parallel spins, which are shown by convention.", "The lowest orders that were compared lie within 1 meV per magnetic atom of each other, so in this method the crystal would order only below about 10 K, if at all, unless other pairs of spins couple more strongly.", "Only estimates put some other structures of this formula higher, so one may still be lower. They rest partly on a stored DFT result in VASP's r²SCAN+rVV10, shifted by a fit to the scale of our DFT code's r²SCAN, and partly on a structure that a learned potential relaxed, and DFT didn't.", "The magnetic order is undecided, since the lowest states are too close to rank with confidence.", "The gap depends on the order: in r²SCAN and on the same k-points, another state, with opposed spins and no net moment, has a gap that is 0.06 eV wider.", "The band gap is direct, at the zone-boundary point k = (0, 0.5, 0.5). Both edges of the gap belong to the minority spin. Here k is in the reciprocal axes of the conventional cell.", "Without a U, the gap in r²SCAN of a compound with moments on an open d shell can be several times too narrow."]}, "run_times": {"relaxation_and_ground_state": ["The learned potential PET-MAD, first guess at the structure, which DFT may not use (10 atoms): 12 s on 4 vCPUs (Intel Xeon).", "Our DFT code, r²SCAN single point, 3 runs (10 atoms): from 10 s (4×4×4 k-mesh, light settings) to 42 s (48 k-points, spin-polarised) on 4 vCPUs (Intel Xeon), summing to 83 s.", "Our DFT code, r²SCAN single point, 10 runs (spin-polarised): from 7 s (20 atoms, 32 k-points, light settings) to 31 s (20 atoms, 105 k-points) on 16 vCPUs, summing to 2.1 min.", "Our DFT code, r²SCAN relaxation (10 atoms, 5×5×5 k-mesh, spin-polarised, 16 steps): 73 s on 16 vCPUs (AMD EPYC).", "Our DFT code, r²SCAN single point with band energies, 2 runs (10 atoms, 210 k-points, spin-polarised): 16 s (bands at 39 k-points) and 22 s (bands at 376 k-points) on 16 vCPUs (AMD EPYC).", "Together these used 70 vCPU-minutes."]}}